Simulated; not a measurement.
{"formula": "CoAs", "space_group": "Pnma", "property": "surface energy and work function", "of": {"face": "(0 1 1)", "termination": "As, with Co at 0.87 Å beneath it as cut"}, "method": {"name": "r²SCAN on a slab", "program": "dft", "known_error": "In our r²SCAN tests on four faces of Fe and Ni, work functions were 0.25 to 1.0 eV too low, and Fe's mean surface energy matched measurement; other magnets' are untested."}, "notes": ["The slab was started in the crystal's magnetic order, and no other was tried at the face.", "The surface stress is rough: in our test on one face of a metal, it went from 0.8 to 1.9 N/m with the mesh and the thickness.", "The moments are sizes, for each element's outermost atoms, however deep those lie. Each is within a sphere whose radius is about 0.4 of its atom's shortest bond, so a change in that bond at the face changes the value by that alone.", "The cut breaks 22.5 Co–As (2.37 to 2.43 Å) and 2.8 Co–Co (2.96 Å) bonds per nm², for the two new faces together.", "The slab is bare and stoichiometric. A learned potential (PET-OMat) chose its cut and starting positions, from which r²SCAN relaxed it. A reconstruction may have been missed, and no other thickness was tried.", "The remaining notes are on the crystal's structure and ground state.", "r²SCAN puts the magnetic metals Cr, Fe and Co too low in energy beside many of their compounds, so one that has been made can seem unstable, most of all where that element is among its competing phases.", "r²SCAN can give a metal moments that are too large, or that the real one lacks, and can choose the wrong order."], "caution": "Some of these results are doubtful; see the notes after them.", "values": {"surface_energy_J_per_m2": 1.03, "work_function_eV": 4.97, "tensile_surface_stress_averaged_over_directions_N_per_m": 2.2, "outer_atoms_move_out_from_slab_middle_A": {"As": -0.04}, "moment_within_spheres_of_topmost_atoms_μB": {"Co": 0.05}, "their_moment_within_spheres_in_the_crystal_μB": {"Co": 0.38}}, "structure": {"cell": {"a": 5.218, "b": 3.455, "c": 5.86}, "sites": [["Co", "4c", -0.0013, 0.25, 0.2054], ["As", "4c", 0.2034, 0.25, 0.5855]], "relaxed_in": "r²SCAN", "starting_structure": "a measured one from the Crystallography Open Database", "slab": {"atoms": 32, "thickness_A": 11.9, "surface_cell": {"a": 5.22, "b": 6.8, "gamma": 90.0}}}, "ground_state": {"method": "r²SCAN", "program": "dft", "energy_above_hull_meV_per_atom": 17, "magnetic_order": "ferromagnetic"}, "notes_on_the_results": {"notes": ["Those differ slightly, which adds to the error of any difference between the runs, and can by itself fail a check."]}, "run_times": {"this_property": ["The learned potential PET-OMat, first guess at the structure, which DFT may not use (8 atoms): 10 s on 4 vCPUs (AMD EPYC).", "The learned potential PET-OMat, screening and relaxations of candidate slabs, 3 runs (at most 96 atoms): from 37 s (1 face) to 2.5 min (13 faces) on 16 vCPUs (AMD EPYC), summing to 3.7 min.", "r²SCAN relaxation in a fixed cell, 2 runs (32 atoms, 42 k-points, spin-polarised, cell with vacuum, 4 steps): 15 to 16 min each on 16 vCPUs (AMD EPYC).", "r²SCAN relaxation in a fixed cell (32 atoms, 42 k-points, spin-polarised, cell with vacuum, 5 steps): 59 min on 32 vCPUs (AMD EPYC).", "r²SCAN single point, 6 runs (spin-polarised): from 30 s (8 atoms, 1,904 k-points) to 2.8 min (32 atoms, 88 k-points, cell with vacuum) on 16 vCPUs (AMD EPYC), summing to 8.2 min.", "r²SCAN relaxation in a fixed cell, with its SCF unconverged (32 atoms, 42 k-points, spin-polarised, cell with vacuum): 19 min on 16 vCPUs (AMD EPYC).", "r²SCAN relaxation in a fixed cell (24 atoms, 55 k-points, spin-polarised, cell with vacuum, 7 steps): 1.8 min on 16 vCPUs (AMD EPYC).", "Together these used 48 vCPU-hours.", "These runs were for 3 cuts of its faces together."]}}